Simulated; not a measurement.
{"material": "amorphous Pr₀.₈Al₀.₂O₁.₅ on 4H-SiC", "family": "amorphous insulators on GaN and silicon carbide", "design": {"channel": "4H-SiC", "host": "Pr", "guest": "Al", "share": 0.2, "nitrogen": 0}, "what": "one periodic stack of amorphous Pr₀.₈Al₀.₂O₁.₅ and 4H-SiC(0001), with two interfaces", "formula": "Al7Pr29C120H24O66Si120", "method": "Quenched from the melt with the learned potential PET-MAD, and partly relaxed in r²SCAN (our DFT code) with the channel's inner planes held. The barriers use this stack's line-up, HSE06 edges for the channel, and dielectric-dependent PBE0 edges for the vibrating glass. The channel is two mirrored halves, whose backs are capped with hydrogen and face each other across a gap.", "check_against_measurements": {"summary": "Barriers for holes were compared with 18 photoemission values from three groups, mostly of simple oxides on GaN. A change of insulator within one group's values was 0.63 eV off, against 1.03 eV for predicting no change, but among the metal oxides alone it was hardly better than predicting no change. Barriers for electrons failed the same check (1.6 eV off, no better than no change), and oxynitrides, the interface's own dipole and the other properties are unchecked.", "properties": {"barrier for holes": {"bar": "missed, with an error in a change of 0.63 eV, where 0.5 was allowed and predicting no change gives 1.03", "least_change_taken_as_resolved": "0.65 eV"}}, "failed": {"barrier for electrons": "an error in a change of 1.63 eV, against a bar of 0.50 and 1.60 for predicting no change"}}, "known_limit": "Against 12 measured cases on GaN and SiC, ten of this method's conduction edges were within about 0.8 eV, as often high as low. MgO's was about 3 eV too low, and that of an oxide of Al and Ti 1.5 eV too high. So a change in the barrier for electrons between insulators was no better than predicting none. Where our DFT code holds a lanthanide's 4f shell in the core, it uses pslibrary's PAW files with an added f projector. That projector was set by agreement with VASP, so a repeat in VASP isn't wholly independent.", "caveats": ["The learned potential treated Pr as La. DFT has Pr with its 4f shell in the core, so the edges leave out any 4f levels.", "By our own rule, a cell is partly crystallised if its cations' strongest Bragg peak is over half a perfect crystal's. Glassy ones have 0.15 to 0.4 of it, and some lie between.", "The hybrid's gaps of these glasses can miss those of real films by about 2 eV either way. Silica's is 9.9 eV against a measured 8.9 (Afanas'ev and Stesmans, 2000), and MgO's barriers on GaN are 2.3 eV for holes and 0.1 for electrons, against a measured 1.2 and 2.8 (Supardan and colleagues, 2019)."], "quench_ps": 13.8, "partly_crystallised": false, "strongest_bragg_peak_of_the_cations": 0.347, "barriers_ev": {"electrons": -0.43, "holes": 2.542}, "r2scan_gap_at_one_k_point_ev": 2.164, "largest_force_left_ev_angstrom": 0.616, "structure_from_learned_potential": {"lattice_angstrom": [[9.228, 5.328, 0.0], [-9.228, 5.328, 0.0], [0.0, 0.0, 46.227]], "sites_fractional": [["Si", 0.0027, 0.5014, 0.592], ["Si", 0.1688, 0.8315, 0.5934], ["Si", 0.9969, 0.002, 0.5934], ["Si", 0.166, 0.331, 0.5924], ["Si", 0.3281, 0.6617, 0.5921], ["Si", 0.329, 0.1628, 0.594], ["Si", 0.5009, 0.5019, 0.5937], ["Si", 0.665, 0.8353, 0.5946], ["Si", 0.4957, 0.9976, 0.5923], ["Si", 0.6643, 0.3351, 0.5918], ["Si", 0.8344, 0.6691, 0.5961], ["Si", 0.829, 0.1671, 0.5911], ["C", 0.166, 0.6667, 0.5781], ["C", 0.3316, 0.9992, 0.5794], ["C", 0.1651, 0.1653, 0.5794], ["C", 0.333, 0.498, 0.5791], ["C", 0.497, 0.8312, 0.5801], ["C", 0.4964, 0.3326, 0.5799], ["C", 0.6685, 0.669, 0.5808], ["C", 0.8304, 0.0001, 0.5793], ["C", 0.6621, 0.1663, 0.5784], ["C", 0.8337, 0.5025, 0.5804], ["C", 0.0002, 0.834, 0.581], ["C", 0.9993, 0.3324, 0.579], ["Si", 0.1666, 0.667, 0.5379], ["Si", 0.3329, 0.9999, 0.5384], ["Si", 0.1664, 0.1663, 0.5385], ["Si", 0.3335, 0.4995, 0.5383], ["Si", 0.4996, 0.8328, 0.5387], ["Si", 0.4989, 0.3331, 0.5387], ["Si", 0.6674, 0.6673, 0.5392], ["Si", 0.8327, 0.9996, 0.5384], ["Si", 0.6655, 0.1664, 0.5379], ["Si", 0.8335, 0.5012, 0.5388], ["Si", 0.9997, 0.8331, 0.5392], ["Si", 0.0001, 0.3332, 0.5381], ["C", 0.1667, 0.5, 0.5249], ["C", 0.3333, 0.8333, 0.5249], ["C", 0.1667, 1.0, 0.5249], ["C", 0.3333, 0.3333, 0.5249], ["C", 0.5, 0.6667, 0.5249], ["C", 0.5, 0.1667, 0.5249], ["C", 0.6667, 0.5, 0.5249], ["C", 0.8333, 0.8333, 0.5249], ["C", 0.6667, 1.0, 0.5249], ["C", 0.8333, 0.3333, 0.5249], ["C", 0.0, 0.6667, 0.5249], ["C", 0.0, 0.1667, 0.5249], ["Si", 0.1667, 0.5, 0.4839], ["Si", 0.3333, 0.8333, 0.4839], ["Si", 0.1667, 1.0, 0.4839], ["Si", 0.3333, 0.3333, 0.4839], ["Si", 0.5, 0.6667, 0.4839], ["Si", 0.5, 0.1667, 0.4839], ["Si", 0.6667, 0.5, 0.4839], ["Si", 0.8333, 0.8333, 0.4839], ["Si", 0.6667, 1.0, 0.4839], ["Si", 0.8333, 0.3333, 0.4839], ["Si", 0.0, 0.6667, 0.4839], ["Si", 0.0, 0.1667, 0.4839], ["C", 0.1667, 0.6667, 0.4702], ["C", 0.3333, 0.0, 0.4702], ["C", 0.1667, 0.1667, 0.4702], ["C", 0.3333, 0.5, 0.4702], ["C", 0.5, 0.8333, 0.4702], ["C", 0.5, 0.3333, 0.4702], ["C", 0.6667, 0.6667, 0.4702], ["C", 0.8333, 0.0, 0.4702], ["C", 0.6667, 0.1667, 0.4702], ["C", 0.8333, 0.5, 0.4702], ["C", 0.0, 0.8333, 0.4702], ["C", 0.0, 0.3333, 0.4702], ["Si", 0.1667, 0.6667, 0.4294], ["Si", 0.3333, 0.0, 0.4294], ["Si", 0.1667, 0.1667, 0.4294], ["Si", 0.3333, 0.5, 0.4294], ["Si", 0.5, 0.8333, 0.4294], ["Si", 0.5, 0.3333, 0.4294], ["Si", 0.6667, 0.6667, 0.4294], ["Si", 0.8333, 0.0, 0.4294], ["Si", 0.6667, 0.1667, 0.4294], ["Si", 0.8333, 0.5, 0.4294], ["Si", 0.0, 0.8333, 0.4294], ["Si", 0.0, 0.3333, 0.4294], ["C", 1.0, 0.5, 0.4159], ["C", 0.1667, 0.8333, 0.4159], ["C", 0.0, 0.0, 0.4159], ["C", 0.1667, 0.3333, 0.4159], ["C", 0.3333, 0.6667, 0.4159], ["C", 0.3333, 0.1667, 0.4159], ["C", 0.5, 0.5, 0.4159], ["C", 0.6667, 0.8333, 0.4159], ["C", 0.5, 1.0, 0.4159], ["C", 0.6667, 0.3333, 0.4159], ["C", 0.8333, 0.6667, 0.4159], ["C", 0.8333, 0.1667, 0.4159], ["Si", 1.0, 0.5, 0.375], ["Si", 0.1667, 0.8333, 0.375], ["Si", 0.0, 0.0, 0.375], ["Si", 0.1667, 0.3333, 0.375], ["Si", 0.3333, 0.6667, 0.375], ["Si", 0.3333, 0.1667, 0.375], ["Si", 0.5, 0.5, 0.375], ["Si", 0.6667, 0.8333, 0.375], ["Si", 0.5, 1.0, 0.375], ["Si", 0.6667, 0.3333, 0.375], ["Si", 0.8333, 0.6667, 0.375], ["Si", 0.8333, 0.1667, 0.375], ["C", 0.1667, 0.6667, 0.3613], ["C", 0.3333, 0.0, 0.3613], ["C", 0.1667, 0.1667, 0.3613], ["C", 0.3333, 0.5, 0.3613], ["C", 0.5, 0.8333, 0.3613], ["C", 0.5, 0.3333, 0.3613], ["C", 0.6667, 0.6667, 0.3613], ["C", 0.8333, 0.0, 0.3613], ["C", 0.6667, 0.1667, 0.3613], ["C", 0.8333, 0.5, 0.3613], ["C", 0.0, 0.8333, 0.3613], ["C", 0.0, 0.3333, 0.3613], ["H", 0.1667, 0.6667, 0.3382], ["H", 0.3333, 0.0, 0.3382], ["H", 0.1667, 0.1667, 0.3382], ["H", 0.3333, 0.5, 0.3382], ["H", 0.5, 0.8333, 0.3382], ["H", 0.5, 0.3333, 0.3382], ["H", 0.6667, 0.6667, 0.3382], ["H", 0.8333, 0.0, 0.3382], ["H", 0.6667, 0.1667, 0.3382], ["H", 0.8333, 0.5, 0.3382], ["H", 0.0, 0.8333, 0.3382], ["H", 0.0, 0.3333, 0.3382], ["Si", 0.004, 0.503, 0.9993], ["Si", 0.1712, 0.8357, 0.9983], ["Si", 0.9989, 0.9982, 0.9997], ["Si", 0.169, 0.3344, 0.9975], ["Si", 0.3368, 0.6691, 0.999], ["Si", 0.3346, 0.1686, 0.9998], ["Si", 0.5021, 0.5009, 0.001], ["Si", 0.6675, 0.8363, 0.9998], ["Si", 0.5048, 0.0012, 0.0002], ["Si", 0.6633, 0.3315, 0.0013], ["Si", 0.8363, 0.6649, 0.0018], ["Si", 0.8327, 0.1719, 0.999], ["C", 0.1696, 0.6694, 0.0128], ["C", 0.3356, 0.0014, 0.0128], ["C", 0.1661, 0.167, 0.0125], ["C", 0.3341, 0.5, 0.0126], ["C", 0.5018, 0.8337, 0.0137], ["C", 0.4987, 0.3344, 0.0144], ["C", 0.6692, 0.6686, 0.0138], ["C", 0.8339, 0.0033, 0.0127], ["C", 0.6678, 0.168, 0.0143], ["C", 0.8348, 0.4984, 0.0138], ["C", 0.0031, 0.8334, 0.0132], ["C", 0.0034, 0.3355, 0.0124], ["Si", 0.1673, 0.6674, 0.054], ["Si", 0.3334, 1.0, 0.0541], ["Si", 0.1664, 0.1671, 0.0539], ["Si", 0.3329, 0.4996, 0.054], ["Si", 0.5002, 0.8333, 0.0544], ["Si", 0.4994, 0.3333, 0.0549], ["Si", 0.6669, 0.6671, 0.0547], ["Si", 0.8333, 0.0009, 0.054], ["Si", 0.667, 0.1667, 0.0547], ["Si", 0.8339, 0.4995, 0.0546], ["Si", 0.0011, 0.8336, 0.0544], ["Si", 0.0009, 0.3337, 0.0538], ["C", 0.1667, 0.5, 0.068], ["C", 0.3333, 0.8333, 0.068], ["C", 0.1667, 1.0, 0.068], ["C", 0.3333, 0.3333, 0.068], ["C", 0.5, 0.6667, 0.068], ["C", 0.5, 0.1667, 0.068], ["C", 0.6667, 0.5, 0.068], ["C", 0.8333, 0.8333, 0.068], ["C", 0.6667, 1.0, 0.068], ["C", 0.8333, 0.3333, 0.068], ["C", 0.0, 0.6667, 0.068], ["C", 0.0, 0.1667, 0.068], ["Si", 0.1667, 0.5, 0.1089], ["Si", 0.3333, 0.8333, 0.1089], ["Si", 0.1667, 1.0, 0.1089], ["Si", 0.3333, 0.3333, 0.1089], ["Si", 0.5, 0.6667, 0.1089], ["Si", 0.5, 0.1667, 0.1089], ["Si", 0.6667, 0.5, 0.1089], ["Si", 0.8333, 0.8333, 0.1089], ["Si", 0.6667, 1.0, 0.1089], ["Si", 0.8333, 0.3333, 0.1089], ["Si", 0.0, 0.6667, 0.1089], ["Si", 0.0, 0.1667, 0.1089], ["C", 0.1667, 0.6667, 0.1226], ["C", 0.3333, 0.0, 0.1226], ["C", 0.1667, 0.1667, 0.1226], ["C", 0.3333, 0.5, 0.1226], ["C", 0.5, 0.8333, 0.1226], ["C", 0.5, 0.3333, 0.1226], ["C", 0.6667, 0.6667, 0.1226], ["C", 0.8333, 0.0, 0.1226], ["C", 0.6667, 0.1667, 0.1226], ["C", 0.8333, 0.5, 0.1226], ["C", 0.0, 0.8333, 0.1226], ["C", 0.0, 0.3333, 0.1226], ["Si", 0.1667, 0.6667, 0.1634], ["Si", 0.3333, 0.0, 0.1634], ["Si", 0.1667, 0.1667, 0.1634], ["Si", 0.3333, 0.5, 0.1634], ["Si", 0.5, 0.8333, 0.1634], ["Si", 0.5, 0.3333, 0.1634], ["Si", 0.6667, 0.6667, 0.1634], ["Si", 0.8333, 0.0, 0.1634], ["Si", 0.6667, 0.1667, 0.1634], ["Si", 0.8333, 0.5, 0.1634], ["Si", 0.0, 0.8333, 0.1634], ["Si", 0.0, 0.3333, 0.1634], ["C", 1.0, 0.5, 0.1769], ["C", 0.1667, 0.8333, 0.1769], ["C", 0.0, 0.0, 0.1769], ["C", 0.1667, 0.3333, 0.1769], ["C", 0.3333, 0.6667, 0.1769], ["C", 0.3333, 0.1667, 0.1769], ["C", 0.5, 0.5, 0.1769], ["C", 0.6667, 0.8333, 0.1769], ["C", 0.5, 1.0, 0.1769], ["C", 0.6667, 0.3333, 0.1769], ["C", 0.8333, 0.6667, 0.1769], ["C", 0.8333, 0.1667, 0.1769], ["Si", 1.0, 0.5, 0.2179], ["Si", 0.1667, 0.8333, 0.2179], ["Si", 0.0, 0.0, 0.2179], ["Si", 0.1667, 0.3333, 0.2179], ["Si", 0.3333, 0.6667, 0.2179], ["Si", 0.3333, 0.1667, 0.2179], ["Si", 0.5, 0.5, 0.2179], ["Si", 0.6667, 0.8333, 0.2179], ["Si", 0.5, 1.0, 0.2179], ["Si", 0.6667, 0.3333, 0.2179], ["Si", 0.8333, 0.6667, 0.2179], ["Si", 0.8333, 0.1667, 0.2179], ["C", 0.1667, 0.6667, 0.2315], ["C", 0.3333, 0.0, 0.2315], ["C", 0.1667, 0.1667, 0.2315], ["C", 0.3333, 0.5, 0.2315], ["C", 0.5, 0.8333, 0.2315], ["C", 0.5, 0.3333, 0.2315], ["C", 0.6667, 0.6667, 0.2315], ["C", 0.8333, 0.0, 0.2315], ["C", 0.6667, 0.1667, 0.2315], ["C", 0.8333, 0.5, 0.2315], ["C", 0.0, 0.8333, 0.2315], ["C", 0.0, 0.3333, 0.2315], ["H", 0.1667, 0.6667, 0.2547], ["H", 0.3333, 0.0, 0.2547], ["H", 0.1667, 0.1667, 0.2547], ["H", 0.3333, 0.5, 0.2547], ["H", 0.5, 0.8333, 0.2547], ["H", 0.5, 0.3333, 0.2547], ["H", 0.6667, 0.6667, 0.2547], ["H", 0.8333, 0.0, 0.2547], ["H", 0.6667, 0.1667, 0.2547], ["H", 0.8333, 0.5, 0.2547], ["H", 0.0, 0.8333, 0.2547], ["H", 0.0, 0.3333, 0.2547], ["Pr", 0.5483, 0.0916, 0.7184], ["O", 0.8386, 0.6699, 0.6323], ["O", 0.6882, 0.2063, 0.6775], ["Pr", 0.7324, 0.9744, 0.8207], ["O", 0.8624, 0.4916, 0.8509], ["O", 0.3362, 0.0452, 0.7565], ["Pr", 0.5992, 0.2958, 0.8584], ["Pr", 0.6503, 0.6921, 0.6661], ["O", 0.831, 0.1845, 0.9635], ["Pr", 0.3566, 0.327, 0.6628], ["O", 0.5448, 0.4496, 0.8304], ["O", 0.1677, 0.2906, 0.8598], ["O", 0.519, 0.5126, 0.9645], ["O", 0.3994, 0.5619, 0.901], ["O", 0.1377, 0.1527, 0.6843], ["O", 0.2196, 0.1859, 0.791], ["O", 0.5685, 0.6397, 0.7223], ["O", 0.9983, 0.6267, 0.9063], ["O", 0.9476, 0.4238, 0.7554], ["O", 0.8568, 0.882, 0.6867], ["Pr", 0.3919, 0.0322, 0.9322], ["O", 0.7055, 0.1528, 0.8477], ["O", 0.6629, 0.3263, 0.6276], ["O", 0.3392, 0.6692, 0.9641], ["O", 0.5284, 0.2709, 0.9057], ["Pr", 0.4234, 0.6174, 0.7618], ["Pr", 0.2156, 0.1575, 0.732], ["Pr", 0.7394, 0.6401, 0.804], ["O", 0.9542, 0.687, 0.7857], ["Pr", 0.5944, 0.8164, 0.8999], ["O", 0.8073, 0.1685, 0.6265], ["Pr", 0.9987, 0.8251, 0.929], ["O", 0.341, 0.1783, 0.9645], ["O", 0.7178, 0.5346, 0.6962], ["Al", 0.8507, 0.2377, 0.7628], ["O", 0.2429, 0.7981, 0.8045], ["Al", 0.018, 0.6345, 0.868], ["O", 0.6637, 0.1674, 0.7697], ["Al", 0.676, 0.6708, 0.9524], ["O", 0.9801, 0.3489, 0.9085], ["O", 0.2879, 0.5322, 0.6769], ["Al", 0.5926, 0.4845, 0.7251], ["O", 0.3076, 0.6422, 0.6272], ["Pr", 0.971, 0.147, 0.9319], ["O", 0.184, 0.8303, 0.6287], ["Pr", 0.085, 0.0458, 0.8631], ["Pr", 0.3593, 0.8044, 0.6665], ["O", 0.1633, 0.0744, 0.9106], ["O", 0.6504, 0.3268, 0.9665], ["O", 0.5951, 0.4698, 0.7642], ["O", 0.3166, 0.1533, 0.6294], ["Al", 0.6504, 0.1664, 0.6413], ["Pr", 0.8118, 0.4014, 0.9326], ["Pr", 0.366, 0.5112, 0.8494], ["Pr", 0.0722, 0.5626, 0.7972], ["O", 0.8773, 0.041, 0.8827], ["O", 0.3864, 0.1016, 0.8343], ["Al", 0.1571, 0.4775, 0.6469], ["Pr", 0.104, 0.4491, 0.7165], ["O", 0.8266, 0.6589, 0.9656], ["O", 0.9904, 0.9867, 0.9644], ["O", 0.0825, 0.6608, 0.6911], ["O", 0.5405, 0.7905, 0.8501], ["O", 0.8655, 0.1416, 0.7323], ["O", 0.7282, 0.7081, 0.9163], ["O", 0.6682, 0.8228, 0.964], ["Pr", 0.0864, 0.9167, 0.6612], ["O", 0.0212, 0.5047, 0.6271], ["O", 0.1755, 0.3341, 0.9612], ["O", 0.4494, 0.3127, 0.7132], ["O", 0.6638, 0.8429, 0.6298], ["O", 0.556, 0.8996, 0.7003], ["O", 0.2978, 0.9589, 0.6959], ["Pr", 0.8564, 0.4838, 0.6655], ["O", 0.2121, 0.3634, 0.7504], ["Pr", 0.9549, 0.3061, 0.8607], ["O", 0.9588, 0.2298, 0.7936], ["Pr", 0.9071, 0.1159, 0.6669], ["O", 0.1745, 0.8415, 0.9622], ["O", 0.3875, 0.8473, 0.9015], ["Pr", 0.2033, 0.5954, 0.9253], ["O", 0.2517, 0.4779, 0.8031], ["O", 0.9039, 0.9029, 0.8227], ["O", 0.166, 0.3348, 0.6284], ["Al", 0.1512, 0.3032, 0.7868], ["Pr", 0.144, 0.7957, 0.7325], ["O", 0.0036, 0.3648, 0.6721], ["Pr", 0.7872, 0.8915, 0.734], ["O", 0.6526, 0.7922, 0.7822], ["Pr", 0.1195, 0.9294, 0.7972], ["O", 0.0194, 0.9273, 0.7472], ["O", 0.0058, 0.5096, 0.9638], ["O", 0.2416, 0.6581, 0.7482], ["O", 0.5051, 0.5046, 0.6292], ["O", 0.0963, 0.8216, 0.8597], ["Pr", 0.4807, 0.228, 0.788], ["O", 0.9915, 0.0114, 0.6286], ["Pr", 0.3703, 0.3452, 0.9281], ["Pr", 0.3444, 0.867, 0.8492], ["O", 0.1528, 0.5865, 0.8572], ["O", 0.5148, 0.0012, 0.9653], ["O", 0.5023, 0.0059, 0.6286]]}, "structure_after_r2scan": {"lattice_angstrom": [[9.228, 5.328, 0.0], [-9.228, 5.328, 0.0], [0.0, 0.0, 46.227]], "sites_fractional": [["Si", 0.0041, 0.5005, 0.5917], ["Si", 0.1687, 0.8306, 0.5934], ["Si", 0.9975, 0.0018, 0.5932], ["Si", 0.1654, 0.3298, 0.5919], ["Si", 0.3287, 0.6612, 0.5921], ["Si", 0.3281, 0.1608, 0.5939], ["Si", 0.501, 0.5001, 0.5938], ["Si", 0.6653, 0.8344, 0.5951], ["Si", 0.4958, 0.9968, 0.5919], ["Si", 0.6655, 0.3334, 0.5927], ["Si", 0.8352, 0.6671, 0.596], ["Si", 0.8304, 0.166, 0.5905], ["C", 0.1666, 0.6663, 0.578], ["C", 0.3317, 0.9981, 0.5791], ["C", 0.1652, 0.1646, 0.5791], ["C", 0.3335, 0.4973, 0.5792], ["C", 0.4977, 0.8304, 0.5802], ["C", 0.4978, 0.3312, 0.5804], ["C", 0.6688, 0.668, 0.5811], ["C", 0.8302, 0.9984, 0.5793], ["C", 0.6628, 0.1657, 0.5785], ["C", 0.834, 0.5006, 0.5807], ["C", 0.0001, 0.8331, 0.5812], ["C", 0.9995, 0.3317, 0.5786], ["Si", 0.1668, 0.667, 0.5379], ["Si", 0.3329, 0.9996, 0.5384], ["Si", 0.1665, 0.1663, 0.5384], ["Si", 0.3336, 0.4994, 0.5384], ["Si", 0.4997, 0.8326, 0.5387], ["Si", 0.4993, 0.3327, 0.5389], ["Si", 0.6676, 0.6673, 0.5394], ["Si", 0.8326, 0.999, 0.5384], ["Si", 0.6654, 0.1665, 0.5379], ["Si", 0.8333, 0.5007, 0.5389], ["Si", 0.9997, 0.8329, 0.5393], ["Si", 0.0002, 0.333, 0.5379], ["C", 0.1667, 0.5, 0.5249], ["C", 0.3333, 0.8333, 0.5249], ["C", 0.1667, 1.0, 0.5249], ["C", 0.3333, 0.3333, 0.5249], ["C", 0.5, 0.6667, 0.5249], ["C", 0.5, 0.1667, 0.5249], ["C", 0.6667, 0.5, 0.5249], ["C", 0.8333, 0.8333, 0.5249], ["C", 0.6667, 1.0, 0.5249], ["C", 0.8333, 0.3333, 0.5249], ["C", 0.0, 0.6667, 0.5249], ["C", 0.0, 0.1667, 0.5249], ["Si", 0.1667, 0.5, 0.4839], ["Si", 0.3333, 0.8333, 0.4839], ["Si", 0.1667, 1.0, 0.4839], ["Si", 0.3333, 0.3333, 0.4839], ["Si", 0.5, 0.6667, 0.4839], ["Si", 0.5, 0.1667, 0.4839], ["Si", 0.6667, 0.5, 0.4839], ["Si", 0.8333, 0.8333, 0.4839], ["Si", 0.6667, 1.0, 0.4839], ["Si", 0.8333, 0.3333, 0.4839], ["Si", 0.0, 0.6667, 0.4839], ["Si", 0.0, 0.1667, 0.4839], ["C", 0.1667, 0.6667, 0.4702], ["C", 0.3333, 0.0, 0.4702], ["C", 0.1667, 0.1667, 0.4702], ["C", 0.3333, 0.5, 0.4702], ["C", 0.5, 0.8333, 0.4702], ["C", 0.5, 0.3333, 0.4702], ["C", 0.6667, 0.6667, 0.4702], ["C", 0.8333, 0.0, 0.4702], ["C", 0.6667, 0.1667, 0.4702], ["C", 0.8333, 0.5, 0.4702], ["C", 0.0, 0.8333, 0.4702], ["C", 0.0, 0.3333, 0.4702], ["Si", 0.1667, 0.6667, 0.4294], ["Si", 0.3333, 0.0, 0.4294], ["Si", 0.1667, 0.1667, 0.4294], ["Si", 0.3333, 0.5, 0.4294], ["Si", 0.5, 0.8333, 0.4294], ["Si", 0.5, 0.3333, 0.4294], ["Si", 0.6667, 0.6667, 0.4294], ["Si", 0.8333, 0.0, 0.4294], ["Si", 0.6667, 0.1667, 0.4294], ["Si", 0.8333, 0.5, 0.4294], ["Si", 0.0, 0.8333, 0.4294], ["Si", 0.0, 0.3333, 0.4294], ["C", 1.0, 0.5, 0.4159], ["C", 0.1667, 0.8333, 0.4159], ["C", 0.0, 0.0, 0.4159], ["C", 0.1667, 0.3333, 0.4159], ["C", 0.3333, 0.6667, 0.4159], ["C", 0.3333, 0.1667, 0.4159], ["C", 0.5, 0.5, 0.4159], ["C", 0.6667, 0.8333, 0.4159], ["C", 0.5, 1.0, 0.4159], ["C", 0.6667, 0.3333, 0.4159], ["C", 0.8333, 0.6667, 0.4159], ["C", 0.8333, 0.1667, 0.4159], ["Si", 1.0, 0.5, 0.375], ["Si", 0.1667, 0.8333, 0.375], ["Si", 0.0, 0.0, 0.375], ["Si", 0.1667, 0.3333, 0.375], ["Si", 0.3333, 0.6667, 0.375], ["Si", 0.3333, 0.1667, 0.375], ["Si", 0.5, 0.5, 0.375], ["Si", 0.6667, 0.8333, 0.375], ["Si", 0.5, 1.0, 0.375], ["Si", 0.6667, 0.3333, 0.375], ["Si", 0.8333, 0.6667, 0.375], ["Si", 0.8333, 0.1667, 0.375], ["C", 0.1667, 0.6667, 0.3613], ["C", 0.3333, 0.0, 0.3613], ["C", 0.1667, 0.1667, 0.3613], ["C", 0.3333, 0.5, 0.3613], ["C", 0.5, 0.8333, 0.3613], ["C", 0.5, 0.3333, 0.3613], ["C", 0.6667, 0.6667, 0.3613], ["C", 0.8333, 0.0, 0.3613], ["C", 0.6667, 0.1667, 0.3613], ["C", 0.8333, 0.5, 0.3613], ["C", 0.0, 0.8333, 0.3613], ["C", 0.0, 0.3333, 0.3613], ["H", 0.1667, 0.6667, 0.3382], ["H", 0.3333, 0.0, 0.3382], ["H", 0.1667, 0.1667, 0.3382], ["H", 0.3333, 0.5, 0.3382], ["H", 0.5, 0.8333, 0.3382], ["H", 0.5, 0.3333, 0.3382], ["H", 0.6667, 0.6667, 0.3382], ["H", 0.8333, 0.0, 0.3382], ["H", 0.6667, 0.1667, 0.3382], ["H", 0.8333, 0.5, 0.3382], ["H", 0.0, 0.8333, 0.3382], ["H", 0.0, 0.3333, 0.3382], ["Si", 0.0047, 0.5034, 0.9992], ["Si", 0.1711, 0.835, 0.9989], ["Si", 0.9994, 0.9971, 0.0], ["Si", 0.1708, 0.3343, 0.9974], ["Si", 0.3376, 0.6698, 0.9992], ["Si", 0.3352, 0.1665, 0.9997], ["Si", 0.5017, 0.5008, 0.0016], ["Si", 0.668, 0.8365, 0.9996], ["Si", 0.5055, 0.0016, 0.0], ["Si", 0.6646, 0.3333, 0.0005], ["Si", 0.8358, 0.6649, 0.0022], ["Si", 0.8333, 0.1726, 0.9987], ["C", 0.17, 0.669, 0.013], ["C", 0.3361, 0.0007, 0.0131], ["C", 0.1671, 0.1666, 0.0124], ["C", 0.3342, 0.5002, 0.0127], ["C", 0.5026, 0.8342, 0.0137], ["C", 0.4992, 0.3339, 0.0141], ["C", 0.669, 0.6688, 0.014], ["C", 0.8344, 0.0037, 0.0125], ["C", 0.6685, 0.1692, 0.0139], ["C", 0.8358, 0.4988, 0.0138], ["C", 0.003, 0.8329, 0.0135], ["C", 0.0044, 0.3356, 0.012], ["Si", 0.1672, 0.6672, 0.054], ["Si", 0.3336, 0.9998, 0.0541], ["Si", 0.1666, 0.1671, 0.0538], ["Si", 0.3327, 0.4995, 0.054], ["Si", 0.5004, 0.8334, 0.0543], ["Si", 0.4995, 0.333, 0.0547], ["Si", 0.6667, 0.6672, 0.0547], ["Si", 0.8332, 0.001, 0.0539], ["Si", 0.6671, 0.167, 0.0544], ["Si", 0.834, 0.4994, 0.0545], ["Si", 0.0011, 0.8333, 0.0545], ["Si", 0.0011, 0.3336, 0.0536], ["C", 0.1667, 0.5, 0.068], ["C", 0.3333, 0.8333, 0.068], ["C", 0.1667, 1.0, 0.068], ["C", 0.3333, 0.3333, 0.068], ["C", 0.5, 0.6667, 0.068], ["C", 0.5, 0.1667, 0.068], ["C", 0.6667, 0.5, 0.068], ["C", 0.8333, 0.8333, 0.068], ["C", 0.6667, 1.0, 0.068], ["C", 0.8333, 0.3333, 0.068], ["C", 0.0, 0.6667, 0.068], ["C", 0.0, 0.1667, 0.068], ["Si", 0.1667, 0.5, 0.1089], ["Si", 0.3333, 0.8333, 0.1089], ["Si", 0.1667, 1.0, 0.1089], ["Si", 0.3333, 0.3333, 0.1089], ["Si", 0.5, 0.6667, 0.1089], ["Si", 0.5, 0.1667, 0.1089], ["Si", 0.6667, 0.5, 0.1089], ["Si", 0.8333, 0.8333, 0.1089], ["Si", 0.6667, 1.0, 0.1089], ["Si", 0.8333, 0.3333, 0.1089], ["Si", 0.0, 0.6667, 0.1089], ["Si", 0.0, 0.1667, 0.1089], ["C", 0.1667, 0.6667, 0.1226], ["C", 0.3333, 0.0, 0.1226], ["C", 0.1667, 0.1667, 0.1226], ["C", 0.3333, 0.5, 0.1226], ["C", 0.5, 0.8333, 0.1226], ["C", 0.5, 0.3333, 0.1226], ["C", 0.6667, 0.6667, 0.1226], ["C", 0.8333, 0.0, 0.1226], ["C", 0.6667, 0.1667, 0.1226], ["C", 0.8333, 0.5, 0.1226], ["C", 0.0, 0.8333, 0.1226], ["C", 0.0, 0.3333, 0.1226], ["Si", 0.1667, 0.6667, 0.1634], ["Si", 0.3333, 0.0, 0.1634], ["Si", 0.1667, 0.1667, 0.1634], ["Si", 0.3333, 0.5, 0.1634], ["Si", 0.5, 0.8333, 0.1634], ["Si", 0.5, 0.3333, 0.1634], ["Si", 0.6667, 0.6667, 0.1634], ["Si", 0.8333, 0.0, 0.1634], ["Si", 0.6667, 0.1667, 0.1634], ["Si", 0.8333, 0.5, 0.1634], ["Si", 0.0, 0.8333, 0.1634], ["Si", 0.0, 0.3333, 0.1634], ["C", 1.0, 0.5, 0.1769], ["C", 0.1667, 0.8333, 0.1769], ["C", 0.0, 0.0, 0.1769], ["C", 0.1667, 0.3333, 0.1769], ["C", 0.3333, 0.6667, 0.1769], ["C", 0.3333, 0.1667, 0.1769], ["C", 0.5, 0.5, 0.1769], ["C", 0.6667, 0.8333, 0.1769], ["C", 0.5, 1.0, 0.1769], ["C", 0.6667, 0.3333, 0.1769], ["C", 0.8333, 0.6667, 0.1769], ["C", 0.8333, 0.1667, 0.1769], ["Si", 1.0, 0.5, 0.2179], ["Si", 0.1667, 0.8333, 0.2179], ["Si", 0.0, 0.0, 0.2179], ["Si", 0.1667, 0.3333, 0.2179], ["Si", 0.3333, 0.6667, 0.2179], ["Si", 0.3333, 0.1667, 0.2179], ["Si", 0.5, 0.5, 0.2179], ["Si", 0.6667, 0.8333, 0.2179], ["Si", 0.5, 1.0, 0.2179], ["Si", 0.6667, 0.3333, 0.2179], ["Si", 0.8333, 0.6667, 0.2179], ["Si", 0.8333, 0.1667, 0.2179], ["C", 0.1667, 0.6667, 0.2315], ["C", 0.3333, 0.0, 0.2315], ["C", 0.1667, 0.1667, 0.2315], ["C", 0.3333, 0.5, 0.2315], ["C", 0.5, 0.8333, 0.2315], ["C", 0.5, 0.3333, 0.2315], ["C", 0.6667, 0.6667, 0.2315], ["C", 0.8333, 0.0, 0.2315], ["C", 0.6667, 0.1667, 0.2315], ["C", 0.8333, 0.5, 0.2315], ["C", 0.0, 0.8333, 0.2315], ["C", 0.0, 0.3333, 0.2315], ["H", 0.1667, 0.6667, 0.2547], ["H", 0.3333, 0.0, 0.2547], ["H", 0.1667, 0.1667, 0.2547], ["H", 0.3333, 0.5, 0.2547], ["H", 0.5, 0.8333, 0.2547], ["H", 0.5, 0.3333, 0.2547], ["H", 0.6667, 0.6667, 0.2547], ["H", 0.8333, 0.0, 0.2547], ["H", 0.6667, 0.1667, 0.2547], ["H", 0.8333, 0.5, 0.2547], ["H", 0.0, 0.8333, 0.2547], ["H", 0.0, 0.3333, 0.2547], ["Pr", 0.6075, 0.0866, 0.7234], ["O", 0.8399, 0.6634, 0.6326], ["O", 0.6987, 0.1745, 0.6775], ["Pr", 0.7201, 0.9661, 0.8161], ["O", 0.8489, 0.4611, 0.8608], ["O", 0.4077, 0.0715, 0.7492], ["Pr", 0.6027, 0.2697, 0.8607], ["Pr", 0.6614, 0.6802, 0.6643], ["O", 0.8343, 0.1882, 0.963], ["Pr", 0.3447, 0.3225, 0.6613], ["O", 0.5467, 0.4227, 0.8312], ["O", 0.1611, 0.2617, 0.856], ["O", 0.5168, 0.5129, 0.9651], ["O", 0.3873, 0.5377, 0.8991], ["O", 0.1324, 0.1529, 0.6862], ["O", 0.2443, 0.1673, 0.7868], ["O", 0.5993, 0.6479, 0.7193], ["O", 0.0256, 0.6346, 0.9056], ["O", 0.9461, 0.3884, 0.7537], ["O", 0.8585, 0.8808, 0.6857], ["Pr", 0.3797, 0.0116, 0.9321], ["O", 0.7223, 0.1369, 0.8493], ["O", 0.67, 0.3234, 0.629], ["O", 0.3419, 0.6718, 0.9643], ["O", 0.5254, 0.2485, 0.9069], ["Pr", 0.4384, 0.6041, 0.7574], ["Pr", 0.2523, 0.1532, 0.7292], ["Pr", 0.7273, 0.6258, 0.8055], ["O", 0.938, 0.6531, 0.7922], ["Pr", 0.5996, 0.8064, 0.8961], ["O", 0.8114, 0.1669, 0.6258], ["Pr", 0.9936, 0.8111, 0.9311], ["O", 0.341, 0.1697, 0.9644], ["O", 0.7528, 0.5399, 0.6985], ["Al", 0.8688, 0.2111, 0.766], ["O", 0.2492, 0.8017, 0.7977], ["Al", 0.0162, 0.6229, 0.8671], ["O", 0.6878, 0.1345, 0.7792], ["Al", 0.6735, 0.6687, 0.9526], ["O", 0.9943, 0.3427, 0.9081], ["O", 0.2934, 0.5193, 0.6759], ["Al", 0.6103, 0.4846, 0.7231], ["O", 0.3099, 0.6422, 0.6274], ["Pr", 0.9749, 0.1402, 0.9337], ["O", 0.1814, 0.8274, 0.6286], ["Pr", 0.0572, 0.0176, 0.8656], ["Pr", 0.3507, 0.8113, 0.6642], ["O", 0.1578, 0.0468, 0.911], ["O", 0.6567, 0.337, 0.9657], ["O", 0.5946, 0.4586, 0.7622], ["O", 0.3125, 0.1472, 0.6289], ["Al", 0.6551, 0.1597, 0.6412], ["Pr", 0.8212, 0.3917, 0.9325], ["Pr", 0.3671, 0.4827, 0.8486], ["Pr", 0.0923, 0.5554, 0.7926], ["O", 0.8617, 0.0036, 0.8893], ["O", 0.4123, 0.081, 0.833], ["Al", 0.1617, 0.4777, 0.6468], ["Pr", 0.1167, 0.4432, 0.7158], ["O", 0.8245, 0.659, 0.9661], ["O", 0.9911, 0.9818, 0.9648], ["O", 0.1148, 0.6662, 0.69], ["O", 0.5322, 0.7704, 0.846], ["O", 0.8386, 0.0893, 0.736], ["O", 0.717, 0.6884, 0.9162], ["O", 0.6707, 0.8228, 0.9639], ["Pr", 0.0876, 0.9179, 0.6617], ["O", 0.0264, 0.5043, 0.6267], ["O", 0.1808, 0.3337, 0.9607], ["O", 0.4585, 0.3394, 0.7067], ["O", 0.6644, 0.8406, 0.6308], ["O", 0.4754, 0.8597, 0.7093], ["O", 0.2847, 0.9789, 0.6915], ["Pr", 0.8689, 0.481, 0.6646], ["O", 0.2213, 0.3448, 0.7478], ["Pr", 0.9626, 0.3034, 0.8602], ["O", 0.9876, 0.215, 0.7939], ["Pr", 0.9111, 0.112, 0.6652], ["O", 0.1737, 0.8394, 0.9628], ["O", 0.392, 0.8391, 0.8987], ["Pr", 0.208, 0.5814, 0.9259], ["O", 0.2779, 0.4668, 0.8007], ["O", 0.8898, 0.8885, 0.8226], ["O", 0.1629, 0.3321, 0.6279], ["Al", 0.1781, 0.2903, 0.785], ["Pr", 0.2285, 0.8243, 0.7317], ["O", 0.0054, 0.3636, 0.672], ["Pr", 0.8245, 0.8622, 0.7347], ["O", 0.6572, 0.7748, 0.7792], ["Pr", 0.102, 0.9028, 0.7987], ["O", 0.06, 0.9071, 0.7472], ["O", 0.0086, 0.5114, 0.9635], ["O", 0.2405, 0.629, 0.75], ["O", 0.5069, 0.5015, 0.6293], ["O", 0.0911, 0.8065, 0.8547], ["Pr", 0.493, 0.2134, 0.7896], ["O", 0.9921, 0.0124, 0.6284], ["Pr", 0.3858, 0.3423, 0.9303], ["Pr", 0.3386, 0.8432, 0.8472], ["O", 0.1382, 0.5701, 0.8496], ["O", 0.5166, 0.0027, 0.9652], ["O", 0.503, 0.0048, 0.6283]]}, "definitions": "The barrier for holes is the channel's valence edge less the insulator's, and that for electrons is the insulator's conduction edge less the channel's. By our own rule, the glass's valence edge passes over one filled level for every 20 anions, which in oxides usually puts it 0.2 to 0.7 eV under the highest, and with nitrogen can put it further. Its conduction edge passes over up to as many empty levels that are spread over fewer than ten atoms.", "run_times": ["r²SCAN and HSE06 on the channel's crystal in our DFT code (8 atoms): 8 s on 16 vCPUs (Intel Xeon).", "melt, quench and vibrations of the glass with PET-MAD, 6 runs (100 atoms): 2,205 to 2,374 s each on 4 vCPUs (AMD EPYC).", "r²SCAN relaxation of the glass in our DFT code, 6 runs (100 atoms): 181 to 1,459 s each on 16 vCPUs (AMD EPYC, Intel Xeon).", "levels of the glass in our DFT code, once with HSE06 and twice with dielectric-dependent PBE0, 6 runs (100 atoms): 278 to 537 s each on 16 vCPUs (AMD EPYC, Intel Xeon).", "melt and quench of the insulator on the channel with PET-MAD, 10 runs (270 atoms): 1,106 to 2,101 s each on 16 vCPUs (AMD EPYC).", "r²SCAN relaxation of the stack in our DFT code, 10 runs (366 atoms): 326 to 868 s each on 16 vCPUs (Intel Xeon)."]}